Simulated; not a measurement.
{"material": "amorphous HfSiO₄", "defect": "interstitial Li", "method": "These results are calculated by density functional theory, in the hybrid HSE06 unless a key names another functional. The film is modelled by 6 periodic cells, with no surface, which were chosen from 8 for a low energy, a wide gap and few dangling bonds. First the learned potential PET-MAD-S 1.6 quenched them from the melt at about 70 K/ps, with springs to keep hot anions from pairing. r²SCAN then aged each by keeping whichever of over 100 local disturbances lowered it, and r²SCAN+rVV10 relaxed it to zero stress. Plain r²SCAN then relaxed its atoms once more. Each site is a random hollow of a cell. The film only relaxes about the defect, and isn't melted or annealed with it, so an impurity that was there during growth may be bonded otherwise. The search can move the defect by a bond or more, and to another place at each charge. Our plane-wave PAW DFT code relaxed each charge at fixed volume and spin, first in r²SCAN (500 eV) from distorted starts and from the neighbouring charges' structures, and then in HSE06 (450 eV) from the best of those, at Γ. Spin–orbit coupling and zero-point motion are left out. Charged cells have Kumagai and Oba's correction, and vertical levels that of Gake et al., both in our own code, with the film's dielectric constants from perturbation theory in r²SCAN, at Γ in one to three of its cells.", "known_error": "In our tests, mostly on vacancies, H and main-group guests in oxides and nitrides, a site's thermodynamic level in HSE06 moved by 0.05 eV in VASP at the same structures (root mean square), by 0.2 in a cell four times as large, and by 0.2 with 60% more starts, which moved a mean of six sites by 0.1. Most hardly moved, and a few by 1 eV or more. Those starts moved HSE06's vertical levels by 0.4 eV, and formation energies in both HSE06 and r²SCAN by 0.2, apart from two sites in Si₃N₄. Where we compared them, HSE06's gaps of such cells lay from about 1.5 eV under measured ones (SiO₂ and AlN) to about 1 over (Nb₂O₅), so whether a level near an edge is in a real film's gap isn't settled.", "check_against_measurements": "In HSE06, eleven vertical levels in amorphous oxides were 0.9 eV from measured absorption, photoemission and detrapping energies (root mean square), which misses our bar of 0.6, though an absorption also has the attraction that these leave out. The error in a change was 1.2 eV, against 2.1 for predicting none. HSE06's thermodynamic levels in two silicate glasses failed against redox potentials in melts: under 80% of pairs were in order, and changes were worse than predicting none. A melt compensates each charge and these cells don't, and the errors follow the defect's charge, by about 1 eV for each unit.", "definitions": "A level is the Fermi level at which two relaxed charges are equal in energy, whatever barrier lies between them. A vertical level keeps the atoms of its first charge, and has no attraction between electron and hole. Each method's edges are its own highest filled and lowest empty levels of the same cell with nothing added. They can be tail states, and they and the film's own traps can lie on the miscoordinated atoms that a fast quench leaves. U is the level at which a charge gains an electron less that at which it loses one. It is given only at sites where every carrier is on or beside the defect, and the spin on the Li changes in both steps with no bond between anions made or broken, so its mean needn't be the difference of the mean levels. A carrier counts as spread if under about half of it lies in a sphere of 15 atoms' volume. So small a cell can't hold a shallow, hydrogen-like state. A state with no unpaired electron is spin-restricted. Each method has its own state of each charge, which is the lowest that it found, except that one with a spread carrier has to be 0.7 eV lower to count, and one with a carrier trapped elsewhere 0.5 eV. Charges that weren't tried can be lower, as the film itself can trap further carriers. A bond is any contact within 0.45 Å of the covalent radii's sum that no third atom bridges at over 80°. Formation energies have the Fermi level at the method's own valence edge, and exchange atoms with bcc Li. They leave out what the glass itself gained, where undoing the defect shows a gain. If the Li held all the change, its formal valence would be the charge. An atom's spin or share is that in its Voronoi cell.", "charges_tried": ["+1", "0"], "site": "4 of 6", "place_angstrom": [3.35, 11.8, 1.66], "the_host_cells_atoms_by_number_of_bonds_in_r2scan": {"Hf": {"5": 4, "6": 9, "7": 5}, "O": {"2": 37, "3": 33, "4": 2}, "Si": {"4": 18}}, "structure_before_relaxing_made_from_the_r2scan_host": {"lattice_angstrom": [[11.671, 0.136, -0.065], [0.136, 11.793, 0.113], [-0.066, 0.114, 11.023]], "positions_angstrom": {"Hf1": [11.41, 11.2, 8.56], "Hf2": [4.65, 9.94, 5.41], "Hf3": [6.62, 8.73, 2.95], "Hf4": [5.67, 0.86, 3.98], "Hf5": [9.27, 8.8, 1.05], "Hf6": [10.23, 3.2, 1.16], "Hf7": [3.83, 8.27, 1.97], "Hf8": [5.29, 6.45, 5.55], "Hf9": [5.61, 5.52, 9.22], "Hf10": [6.31, 8.98, 8.08], "Hf11": [10.28, 2.3, 8.36], "Hf12": [6.39, 11.01, 0.47], "Hf13": [8.24, 10.66, 5.15], "Hf14": [5.71, 2.35, 0.66], "Hf15": [7.97, 11.83, 8.65], "Hf16": [9.15, 7.39, 5.7], "Hf17": [7.79, 4.68, 6.71], "Hf18": [9.25, 2.15, 4.93], "O19": [7.54, 10.64, 6.95], "O20": [0.67, 1.09, 8.43], "O21": [11.48, 3.58, 7.49], "O22": [1.17, 6.86, 9.68], "O23": [1.81, 2.32, 6.34], "O24": [0.93, 4.69, 5.54], "O25": [10.71, 7.82, 8.32], "O26": [3.38, 10.98, 4.02], "O27": [9.76, 3.53, 10.1], "O28": [8.96, 8.13, 10.3], "O29": [9.8, 1.26, 1.34], "O30": [9.29, 5.88, 3.7], "O31": [0.27, 10.84, 6.74], "O32": [4.72, 10.29, 7.57], "O33": [9.98, 5.2, 1.3], "O34": [6.14, 0.87, 2.03], "O35": [3.28, 0.73, 7.89], "O36": [2.2, 9.01, 2.75], "O37": [5.1, 0.8, 10.74], "O38": [0.75, 9.47, 9.25], "O39": [7.55, 3.04, 0.27], "O40": [1.28, 7.79, 7.23], "O41": [2.63, 3.85, 2.88], "O42": [7.49, 4.55, 8.91], "O43": [5.82, 8.44, 6.19], "O44": [0.48, 3.04, 1.47], "O45": [7.77, 3.82, 4.8], "O46": [8.24, 8.19, 7.69], "O47": [6.71, 10.28, 9.63], "O48": [8.19, 11.91, 10.83], "O49": [2.85, 3.02, 0.34], "O50": [10.01, 11.86, 4.85], "O51": [3.21, 7.4, 0.32], "O52": [4.95, 3.49, 9.88], "O53": [6.02, 0.78, 8.04], "O54": [11.15, 2.63, 5.03], "O55": [9.58, 10.19, 8.83], "O56": [1.72, 5.28, 0.78], "O57": [2.62, 9.2, 5.48], "O58": [9.0, 2.96, 6.75], "O59": [11.02, 7.04, 5.2], "O60": [4.76, 8.36, 3.94], "O61": [8.16, 2.05, 8.95], "O62": [5.77, 5.23, 7.15], "O63": [3.35, 5.34, 9.81], "O64": [4.64, 2.51, 4.15], "O65": [10.49, 0.72, 9.95], "O66": [5.55, 7.44, 8.97], "O67": [5.17, 9.63, 1.46], "O68": [9.67, 0.57, 7.51], "O69": [6.45, 5.68, 0.0], "O70": [5.45, 6.95, 2.13], "O71": [7.2, 4.95, 2.42], "O72": [1.85, 6.92, 4.72], "O73": [10.32, 10.45, 0.78], "O74": [4.59, 5.15, 4.21], "O75": [0.56, 10.4, 4.23], "O76": [7.75, 9.99, 1.79], "O77": [9.26, 3.27, 3.03], "O78": [0.17, 5.55, 3.18], "O79": [9.28, 5.81, 6.89], "O80": [6.27, 10.54, 4.17], "O81": [7.31, 6.32, 5.37], "O82": [7.77, 7.42, 1.72], "O83": [2.49, 3.04, 8.75], "O84": [10.49, 7.73, 2.14], "O85": [10.0, 9.55, 5.61], "O86": [8.04, 8.71, 4.37], "O87": [7.51, 0.94, 4.7], "O88": [4.97, 3.69, 1.9], "O89": [4.8, 0.22, 5.76], "O90": [3.67, 6.99, 6.59], "Si91": [9.37, 8.56, 8.81], "Si92": [6.72, 6.18, 1.47], "Si93": [3.33, 3.66, 9.94], "Si94": [0.61, 7.98, 8.66], "Si95": [10.43, 6.18, 2.49], "Si96": [9.82, 11.92, 0.34], "Si97": [11.12, 10.73, 5.34], "Si98": [4.7, 0.16, 7.4], "Si99": [4.22, 3.85, 3.33], "Si100": [2.11, 9.98, 4.02], "Si101": [0.49, 3.26, 6.1], "Si102": [2.05, 1.76, 7.84], "Si103": [0.53, 5.99, 4.7], "Si104": [2.3, 6.34, 10.68], "Si105": [8.12, 3.38, 9.85], "Si106": [1.89, 3.8, 1.45], "Si107": [8.33, 4.56, 3.47], "Si108": [2.34, 7.66, 6.06], "Li109": [3.35, 11.8, 1.66]}}, "gap_in_hse06_ev": 5.93, "gap_in_r2scan_ev": 4.77, "levels": [{"charges": "+1/0", "above_valence_edge_in_hse06_ev": 5.13, "below_conduction_edge_in_hse06_ev": 0.8, "above_valence_edge_in_r2scan_ev": 4.24, "notes_on_hse06": ["Here a carrier lies mainly on the film's atoms beyond the defect's first neighbours at charge 0, in a trap that the film has anyway or that the defect made."]}], "states_in_hse06": [{"charge": "+1", "unpaired_electrons": 0, "lowest_of_the_charges_tried_at_fermi_levels": "below 5.13 eV", "formation_energy_in_r2scan_ev": -4.09, "correction_included_in_hse06_ev": 0.24, "bonds_of_the_added_Li": "O at 1.94, O at 1.98, O at 2.08 Å", "unpaired_electrons_tried_in_either_method": [0], "starts": {"HSE06": 1, "r²SCAN": 7}, "largest_force_ev_per_angstrom": 0.032, "relaxed_positions_of_atoms_that_moved_over_0.15_angstrom": {"Hf4": [5.66, 1.1, 4.24], "Hf12": [6.41, 10.84, 0.26], "Hf14": [5.49, 2.37, 0.74], "O26": [3.31, 10.98, 3.83], "O27": [9.67, 3.45, 10.2], "O34": [5.48, 1.02, 2.31], "O37": [5.07, 0.68, 10.9], "O39": [7.35, 2.91, 0.27], "O44": [0.58, 2.93, 1.47], "O47": [6.7, 10.21, 9.49], "O49": [3.02, 2.98, 0.42], "O60": [4.71, 8.49, 3.84], "O64": [4.71, 2.79, 4.42], "O67": [5.02, 9.72, 1.41], "O74": [4.5, 5.36, 4.2], "O83": [2.39, 2.97, 8.88], "O88": [5.01, 3.79, 2.02], "O89": [4.61, 0.25, 5.76], "Si99": [4.23, 3.98, 3.42], "Li109": [4.19, 11.47, 2.17]}}, {"charge": "0", "unpaired_electrons": 1, "carriers": "some trapped elsewhere in the film", "lowest_of_the_charges_tried_at_fermi_levels": "above 5.13 eV", "formation_energy_in_r2scan_ev": 0.14, "bonds_of_the_added_Li": "O at 1.92, O at 1.98, O at 2.01 Å", "atoms_with_most_spin": [{"atom": "Hf3", "spin": 0.33, "from_the_added_atom_angstrom": 3.7, "bonds": "O at 2.02, O at 2.13, O at 2.15, O at 2.19, O at 2.23, O at 2.32, O at 2.45 Å"}, {"atom": "Hf8", "spin": 0.29, "from_the_added_atom_angstrom": 5.9, "bonds": "O at 1.98, O at 2.04, O at 2.11, O at 2.18, O at 2.23, O at 2.36 Å"}], "other_minima": [{"uncorrected_energy_over_this_in_hse06_ev": 0.16, "unpaired_electrons": 1}], "unpaired_electrons_tried_in_either_method": [1], "starts": {"HSE06": 3, "r²SCAN": 14}, "largest_force_ev_per_angstrom": 0.032, "relaxed_positions_of_atoms_that_moved_over_0.15_angstrom": {"Hf4": [5.6, 0.97, 4.21], "Hf8": [5.46, 6.66, 5.33], "Hf12": [6.43, 10.82, 0.31], "Hf14": [5.5, 2.34, 0.71], "O26": [3.33, 11.0, 3.8], "O27": [9.66, 3.47, 10.2], "O33": [10.16, 5.16, 1.33], "O34": [5.52, 0.94, 2.26], "O37": [5.08, 0.66, 10.86], "O39": [7.35, 2.9, 0.26], "O40": [1.49, 7.75, 7.33], "O43": [6.13, 8.62, 6.01], "O44": [0.59, 2.92, 1.46], "O49": [3.02, 2.99, 0.39], "O57": [2.44, 9.36, 5.4], "O62": [5.85, 5.39, 7.12], "O64": [4.66, 2.67, 4.39], "O67": [5.01, 9.72, 1.45], "O72": [1.99, 6.87, 4.84], "O75": [0.49, 10.53, 4.13], "O81": [7.47, 6.36, 5.4], "O86": [8.18, 8.79, 4.25], "O89": [4.58, 0.14, 5.79], "O90": [3.94, 7.66, 6.41], "Si100": [2.02, 10.05, 3.91], "Si108": [2.41, 7.83, 6.04], "Li109": [4.19, 11.43, 2.14]}}]}